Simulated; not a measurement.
{"formula": "Sr6RhAg", "space_group": "P-31c", "property": "orbital make-up of the electronic states", "method": {"name": "r²SCAN, with Löwdin's projections of the states", "program": "our DFT code", "known_error": "In our tests on 61 crystals, our DFT code and VASP agreed within 0.05 eV on a centre and 1 point on a share nine times in ten, but another choice of orbitals often changes a share by 10 to 60% of itself, and typically moves a centre by 0.1 eV, or by 0.3 for an early metal's d and 0.7 for a metal's p."}, "notes": ["Our DFT code projects the states on free atoms' orbitals, made orthogonal by Löwdin's method, and our own script averages over energy, so counts and shares are approximate.", "A shell's centre is the mean energy of the middle 80% of its filled states, over all its element's atoms, and its marks are the means around their 10% and 90% points. Its count includes its share of the bonds, so a formally empty shell has one too.", "Energies are from the Fermi level, and states are counted down to −12 eV. A shell may have gaps between its marks, so its centre is a mean and needn't be a level. Weight in a distant band can pull a mark far out, and the centre too.", "Densities of states are of both spins, and are converged to about 5%, except beside narrow peaks and in dips. Those at the Fermi level are averaged over about 0.1 eV, so beside a steep edge they take in its tail.", "The rest of the states lies in shells that aren't named, such as most elements' outer s, or in no orbital, as between the atoms. Most metals' empty p shells aren't projected on, so their neighbours' counts and shares take in part of that weight.", "The empty d shell of Sr is projected on for the shares, and not for the counts.", "The d shell of Sr is wide enough to take in part of the neighbours' states, so its weight at the Fermi level can be too high."], "values": {"filled_shells": {"Rh 4d": {"electrons_per_atom": 9.2, "centre_eV": -1.81, "lower_mark_eV": -1.9, "upper_mark_eV": -1.6}, "Ag 4d": {"electrons_per_atom": 9.9, "centre_eV": -5.2, "lower_mark_eV": -5.3, "upper_mark_eV": -5.1}}, "states_at_the_fermi_level_per_eV_per_atom": 0.71, "mean_states_per_eV_per_atom_in_ranges_from_the_fermi_level": {"−1.5 to 0 eV": 0.6, "−0.3 to 0 eV": 0.6, "0 to 0.3 eV": 0.72, "0 to 1.5 eV": 1.07}, "shares_at_the_fermi_level_percent": {"Sr 4d": 69, "Rh 4d": 2, "the rest": 29}, "states_at_the_fermi_level_per_eV_per_atom_of_its_element": {"Sr 4d": 0.66, "Rh 4d": 0.11, "Ag 4d": 0.019}}, "structure": {"cell": {"a": 7.492, "c": 14.576}, "sites": [["Sr", "12i", 0.0015, 0.3196, 0.6186], ["Rh", "2b", 0, 0, 0], ["Ag", "2c", "1/3", "2/3", 0.25]], "relaxed_in": "r²SCAN", "starting_structure": "a calculated one from the Alexandria database"}, "ground_state": {"method": "r²SCAN", "program": "our DFT code", "energy_above_hull_meV_per_atom": 24, "magnetic_order": "none"}, "notes_on_the_results": {"notes": ["Within 1.5 eV of the Fermi level the density of states, per eV and atom and averaged over about 0.1 eV, is highest (1.36) at +1.30 eV. Within 1.5 eV of the Fermi level it is lowest (0.45) at −1.30 eV."]}, "run_times": {"this_property": ["Our DFT code, r²SCAN single point with density of states, 2 runs (16 atoms, 108 k-points, 500-point k-mesh for the density of states): 43 to 56 s each on 16 vCPUs (AMD EPYC).", "Of these, the runs added for the analysis of the shells (methods run: r²SCAN) used 11 vCPU-minutes.", "Of these, the runs added for the analysis of the Fermi level (methods run: r²SCAN) used 15 vCPU-minutes.", "A calculation may also rest on runs that weren't added for it."]}}